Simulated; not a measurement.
{"material": "Si₀.₀₃₁₂₅Ge₀.₉₆₈₇₅/Si₀.₅₉₃₇₅Ge₀.₄₀₆₂₅ on Ge(110)", "family": "junctions of silicon, germanium and tin", "design": {"substrate": "Ge", "face": "110", "first": "Si0.03125Ge0.96875", "second": "Si0.59375Ge0.40625"}, "junction": "Si₀.₀₃₁₂₅Ge₀.₉₆₈₇₅/Si₀.₅₉₃₇₅Ge₀.₄₀₆₂₅ on Ge(110)", "substrate": "Ge", "face": "110", "method": "VASP. Each layer is strained to the substrate's lattice and relaxed in r²SCAN+rVV10. Its band edges are HSE06's, plus the shift that spin–orbit coupling gives the valence edge in r²SCAN. A superlattice of the two, relaxed in r²SCAN, lines them up. An alloy's conduction edge is the centre of its lowest unfolded valley. Its valence edge comes from the centre of its cell's three top levels, split again by the standard three-band formula, with its parents' calculated splitting under this strain and the cell's own strength of spin–orbit coupling.", "check_against_measurements": {"summary": "Against 19 measured junctions on (001), the barrier for holes missed by 0.10 eV on average, which passed narrowly. Most were measured by only one laboratory each, 17 have pure silicon as one side, and only three differ in tin, by up to 10%. The four barriers for electrons all join silicon to alloys with at most 35% germanium, so those in germanium-rich or tin alloys are unchecked, as are junctions of germanium with its tin alloys, the (110) face and the gaps.", "properties": {"barrier for holes": {"bar": "met", "least_change_taken_as_resolved": "0.2 eV"}, "barrier for electrons": {"bar": "missed, with only four measured junctions against the six needed, though those were 0.05 eV off on average", "least_change_taken_as_resolved": "0.2 eV"}}}, "limits": "The atoms are at rest and the interfaces abrupt. Each layer is taken as coherent and uniform, whether or not it could be grown so. This method's gaps are mostly too small, by up to about 0.3 eV in cubic III–V compounds, 0.5 in cubic II–VI ones and 0.9 in ZnO, so it can close a narrow gap that is really open. Against the centre of the top levels in cells of 256 atoms, in r²SCAN without spin–orbit coupling, an alloy's valence edge was mostly within 0.04 eV, but up to 0.12 too low in alloys of very unlike anions, whose highest, partly localised level lay up to 0.18 above it. The small cell also mixes the valleys, so the conduction edge can lie 0.3 eV above the cell's lowest level, and is then uncertain by about 0.1.", "definition": "A barrier is the step in energy that a carrier meets in passing from the first layer into the second, as the mean of the superlattice's two interfaces. For electrons it is the second layer's conduction edge less the first's, and for holes the first layer's valence edge less the second's.", "barriers_eV": {"HSE06": {"electrons": -0.19, "holes": 0.263}, "HSE06 with spin–orbit coupling": {"electrons": -0.19, "holes": 0.337}}, "alignment_as_calculated": "of type II, with electrons in the second layer and holes in the first, whose edges lie 0.53 eV apart, though its smaller barrier is near enough to zero for the method's error to change the type", "first_layer": {"material": "Si0.03125Ge0.96875", "cell": "one special quasirandom structure of 32 atoms", "unstrained_a_by_Vegards_law_A": 5.643, "mean_strain_in_plane_percent": 0.12, "strain_along_growth_axis_percent": -0.03, "mean_tensile_stress_in_plane_GPa": 0.3, "mean_bond_lengths_A": {"Ge–Ge": 2.448, "Si–Ge": 2.41}, "band_gap_eV": {"HSE06": 0.812, "HSE06 with spin–orbit coupling": 0.724}, "HSE06_valleys_above_conduction_edge_eV": {"L": [0.0, 0.0, 0.02, 0.02], "Γ": [0.15], "Δ": [0.22, 0.22, 0.22], "X": [0.4, 0.4, 0.39]}, "splitting_of_top_two_valence_bands_from_its_parents_under_this_strain_eV": 0.01, "small_cells_own_highest_level_above_the_valence_edge_eV": -0.0, "structure_before_relaxing": {"cell_A": [[7.99, 0.0, 0.0], [0.0, 11.3, 0.0], [0.0, 0.0, 7.974]], "symbols": ["Si", "Ge", "Ge", "Ge", "Ge", "Ge", "Ge", "Ge", "Ge", "Ge", "Ge", "Ge", "Ge", "Ge", "Ge", "Ge", "Ge", "Ge", "Ge", "Ge", "Ge", "Ge", "Ge", "Ge", "Ge", "Ge", "Ge", "Ge", "Ge", "Ge", "Ge", "Ge"], "positions_A": [[0.0, 0.0, 0.997], [0.0, 1.412, 2.99], [1.998, 2.825, 2.99], [1.998, 4.238, 0.997], [0.0, 0.0, 4.984], [0.0, 1.412, 6.978], [1.998, 2.825, 6.978], [1.998, 4.238, 4.984], [0.0, 5.65, 0.997], [0.0, 7.062, 2.99], [1.998, 8.475, 2.99], [1.998, 9.888, 0.997], [0.0, 5.65, 4.984], [0.0, 7.062, 6.978], [1.998, 8.475, 6.978], [1.998, 9.888, 4.984], [3.995, 0.0, 0.997], [3.995, 1.412, 2.99], [5.993, 2.825, 2.99], [5.993, 4.238, 0.997], [3.995, 0.0, 4.984], [3.995, 1.412, 6.978], [5.993, 2.825, 6.978], [5.993, 4.238, 4.984], [3.995, 5.65, 0.997], [3.995, 7.062, 2.99], [5.993, 8.475, 2.99], [5.993, 9.888, 0.997], [3.995, 5.65, 4.984], [3.995, 7.062, 6.978], [5.993, 8.475, 6.978], [5.993, 9.888, 4.984]]}, "structure_after_relaxing": {"cell_A": [[7.99, 0.0, 0.0], [0.0, 11.3, 0.0], [0.0, 0.0, 7.978]], "symbols": ["Si", "Ge", "Ge", "Ge", "Ge", "Ge", "Ge", "Ge", "Ge", "Ge", "Ge", "Ge", "Ge", "Ge", "Ge", "Ge", "Ge", "Ge", "Ge", "Ge", "Ge", "Ge", "Ge", "Ge", "Ge", "Ge", "Ge", "Ge", "Ge", "Ge", "Ge", "Ge"], "positions_A": [[-0.0, -0.001, 0.997], [0.0, 1.39, 2.965], [1.993, 2.818, 2.988], [1.998, 4.238, 0.997], [0.0, -0.001, 4.986], [-0.0, 1.39, 7.008], [1.993, 2.818, 6.985], [1.993, 4.231, 4.986], [0.0, 5.649, 0.997], [0.0, 7.063, 2.992], [1.993, 8.481, 2.988], [1.971, 9.91, 0.997], [0.0, 5.649, 4.986], [0.0, 7.063, 6.981], [1.993, 8.481, 6.985], [1.997, 9.888, 4.986], [3.995, -0.0, 0.997], [3.995, 1.414, 2.991], [5.997, 2.818, 2.988], [5.993, 4.238, 0.997], [3.995, -0.0, 4.986], [3.995, 1.414, 6.981], [5.997, 2.818, 6.985], [5.998, 4.231, 4.986], [3.995, 5.65, 0.997], [3.995, 7.07, 2.987], [5.997, 8.481, 2.988], [6.02, 9.91, 0.997], [3.995, 5.649, 4.986], [3.995, 7.07, 6.985], [5.997, 8.481, 6.985], [5.993, 9.888, 4.986]]}}, "second_layer": {"material": "Si0.59375Ge0.40625", "cell": "one special quasirandom structure of 32 atoms", "unstrained_a_by_Vegards_law_A": 5.521, "mean_strain_in_plane_percent": 2.34, "strain_along_growth_axis_percent": -1.15, "mean_tensile_stress_in_plane_GPa": 4.8, "mean_bond_lengths_A": {"Ge–Ge": 2.468, "Si–Ge": 2.425, "Si–Si": 2.389}, "band_gap_eV": {"HSE06": 0.884, "HSE06 with spin–orbit coupling": 0.87}, "HSE06_valleys_above_conduction_edge_eV": {"Δ": [0.0, 0.0, 0.03], "X": [0.11, 0.11, 0.01], "L": [0.19, 0.2, 0.55, 0.54], "Γ": [1.2]}, "splitting_of_top_two_valence_bands_from_its_parents_under_this_strain_eV": 0.249, "small_cells_own_highest_level_above_the_valence_edge_eV": 0.001, "structure_before_relaxing": {"cell_A": [[7.99, 0.0, 0.0], [0.0, 11.3, 0.0], [0.0, 0.0, 7.7]], "symbols": ["Ge", "Si", "Si", "Si", "Ge", "Si", "Ge", "Si", "Ge", "Ge", "Si", "Si", "Si", "Ge", "Ge", "Ge", "Ge", "Si", "Si", "Si", "Si", "Si", "Si", "Ge", "Si", "Si", "Si", "Ge", "Si", "Ge", "Ge", "Si"], "positions_A": [[0.0, 0.0, 0.963], [0.0, 1.412, 2.888], [1.998, 2.825, 2.888], [1.998, 4.238, 0.963], [0.0, 0.0, 4.813], [0.0, 1.412, 6.738], [1.998, 2.825, 6.738], [1.998, 4.238, 4.813], [0.0, 5.65, 0.963], [0.0, 7.062, 2.888], [1.998, 8.475, 2.888], [1.998, 9.888, 0.963], [0.0, 5.65, 4.813], [0.0, 7.062, 6.738], [1.998, 8.475, 6.738], [1.998, 9.888, 4.813], [3.995, 0.0, 0.963], [3.995, 1.412, 2.888], [5.993, 2.825, 2.888], [5.993, 4.238, 0.963], [3.995, 0.0, 4.813], [3.995, 1.412, 6.738], [5.993, 2.825, 6.738], [5.993, 4.238, 4.813], [3.995, 5.65, 0.963], [3.995, 7.062, 2.888], [5.993, 8.475, 2.888], [5.993, 9.888, 0.963], [3.995, 5.65, 4.813], [3.995, 7.062, 6.738], [5.993, 8.475, 6.738], [5.993, 9.888, 4.813]]}, "structure_after_relaxing": {"cell_A": [[7.99, 0.0, 0.0], [0.0, 11.3, 0.0], [0.0, 0.0, 7.718]], "symbols": ["Ge", "Si", "Si", "Si", "Ge", "Si", "Ge", "Si", "Ge", "Ge", "Si", "Si", "Si", "Ge", "Ge", "Ge", "Ge", "Si", "Si", "Si", "Si", "Si", "Si", "Ge", "Si", "Si", "Si", "Ge", "Si", "Ge", "Ge", "Si"], "positions_A": [[0.028, 0.016, 0.981], [0.003, 1.481, 2.891], [2.006, 2.821, 2.906], [2.031, 4.228, 0.998], [-0.033, 0.023, 4.807], [-0.022, 1.448, 6.757], [2.01, 2.825, 6.74], [2.001, 4.26, 4.789], [-0.007, 5.581, 0.98], [0.001, 7.094, 2.92], [2.031, 8.463, 2.875], [2.003, 9.893, 0.995], [0.027, 5.611, 4.808], [0.005, 7.038, 6.727], [2.006, 8.479, 6.776], [2.033, 9.925, 4.794], [3.968, 0.021, 0.977], [3.994, 1.455, 2.919], [5.986, 2.799, 2.874], [5.959, 4.207, 0.975], [4.026, 0.029, 4.811], [4.019, 1.422, 6.728], [5.982, 2.805, 6.774], [5.99, 4.24, 4.814], [4.001, 5.605, 1.004], [3.994, 7.062, 2.891], [5.958, 8.455, 2.926], [5.988, 9.89, 0.998], [3.969, 5.629, 4.786], [3.99, 7.01, 6.758], [5.982, 8.471, 6.719], [5.957, 9.914, 4.789]]}}, "superlattice_before_relaxing": {"cell_A": [[7.99, 0.0, 0.0], [0.0, 11.3, 0.0], [0.0, 0.0, 31.392]], "symbols": ["Si", "Ge", "Ge", "Ge", "Ge", "Ge", "Ge", "Ge", "Ge", "Ge", "Ge", "Ge", "Ge", "Ge", "Ge", "Ge", "Ge", "Ge", "Ge", "Ge", "Ge", "Ge", "Ge", "Ge", "Ge", "Ge", "Ge", "Ge", "Ge", "Ge", "Ge", "Ge", "Si", "Ge", "Ge", "Ge", "Ge", "Ge", "Ge", "Ge", "Ge", "Ge", "Ge", "Ge", "Ge", "Ge", "Ge", "Ge", "Ge", "Ge", "Ge", "Ge", "Ge", "Ge", "Ge", "Ge", "Ge", "Ge", "Ge", "Ge", "Ge", "Ge", "Ge", "Ge", "Ge", "Si", "Si", "Si", "Ge", "Si", "Ge", "Si", "Ge", "Ge", "Si", "Si", "Si", "Ge", "Ge", "Ge", "Ge", "Si", "Si", "Si", "Si", "Si", "Si", "Ge", "Si", "Si", "Si", "Ge", "Si", "Ge", "Ge", "Si", "Ge", "Si", "Si", "Si", "Ge", "Si", "Ge", "Si", "Ge", "Ge", "Si", "Si", "Si", "Ge", "Ge", "Ge", "Ge", "Si", "Si", "Si", "Si", "Si", "Si", "Ge", "Si", "Si", "Si", "Ge", "Si", "Ge", "Ge", "Si"], "positions_A": [[7.99, 11.299, 0.997], [0.0, 1.39, 2.965], [1.993, 2.818, 2.988], [1.998, 4.238, 0.997], [0.0, 11.299, 4.986], [0.0, 1.39, 7.008], [1.993, 2.818, 6.985], [1.993, 4.231, 4.986], [0.0, 5.649, 0.997], [0.0, 7.063, 2.992], [1.993, 8.481, 2.988], [1.971, 9.91, 0.997], [0.0, 5.649, 4.986], [0.0, 7.063, 6.981], [1.993, 8.481, 6.985], [1.997, 9.888, 4.986], [3.995, 11.3, 0.997], [3.995, 1.414, 2.991], [5.997, 2.818, 2.988], [5.993, 4.238, 0.997], [3.995, 11.3, 4.986], [3.995, 1.414, 6.981], [5.997, 2.818, 6.985], [5.998, 4.231, 4.986], [3.995, 5.65, 0.997], [3.995, 7.07, 2.987], [5.997, 8.481, 2.988], [6.02, 9.91, 0.997], [3.995, 5.649, 4.986], [3.995, 7.07, 6.985], [5.997, 8.481, 6.985], [5.993, 9.888, 4.986], [7.99, 11.299, 8.975], [0.0, 1.39, 10.943], [1.993, 2.818, 10.966], [1.998, 4.238, 8.975], [0.0, 11.299, 12.964], [0.0, 1.39, 14.986], [1.993, 2.818, 14.963], [1.993, 4.231, 12.964], [0.0, 5.649, 8.975], [0.0, 7.063, 10.97], [1.993, 8.481, 10.966], [1.971, 9.91, 8.975], [0.0, 5.649, 12.964], [0.0, 7.063, 14.959], [1.993, 8.481, 14.963], [1.997, 9.888, 12.964], [3.995, 11.3, 8.975], [3.995, 1.414, 10.969], [5.997, 2.818, 10.966], [5.993, 4.238, 8.975], [3.995, 11.3, 12.964], [3.995, 1.414, 14.959], [5.997, 2.818, 14.963], [5.998, 4.231, 12.964], [3.995, 5.65, 8.975], [3.995, 7.07, 10.965], [5.997, 8.481, 10.966], [6.02, 9.91, 8.975], [3.995, 5.649, 12.964], [3.995, 7.07, 14.963], [5.997, 8.481, 14.963], [5.993, 9.888, 12.964], [0.028, 0.016, 16.937], [0.003, 1.481, 18.847], [2.006, 2.821, 18.862], [2.031, 4.228, 16.954], [7.958, 0.023, 20.763], [7.969, 1.448, 22.713], [2.01, 2.825, 22.696], [2.001, 4.26, 20.745], [7.983, 5.581, 16.936], [0.001, 7.094, 18.876], [2.031, 8.463, 18.83], [2.003, 9.893, 16.951], [0.027, 5.611, 20.764], [0.005, 7.038, 22.683], [2.006, 8.479, 22.732], [2.033, 9.925, 20.75], [3.968, 0.021, 16.933], [3.994, 1.455, 18.875], [5.986, 2.799, 18.83], [5.959, 4.207, 16.931], [4.026, 0.029, 20.767], [4.019, 1.422, 22.684], [5.982, 2.805, 22.73], [5.99, 4.24, 20.77], [4.001, 5.605, 16.96], [3.994, 7.062, 18.847], [5.958, 8.455, 18.882], [5.988, 9.89, 16.954], [3.969, 5.629, 20.742], [3.99, 7.01, 22.714], [5.982, 8.471, 22.675], [5.957, 9.914, 20.745], [0.028, 0.016, 24.655], [0.003, 1.481, 26.565], [2.006, 2.821, 26.58], [2.031, 4.228, 24.672], [7.958, 0.023, 28.481], [7.969, 1.448, 30.431], [2.01, 2.825, 30.414], [2.001, 4.26, 28.463], [7.983, 5.581, 24.654], [0.001, 7.094, 26.594], [2.031, 8.463, 26.548], [2.003, 9.893, 24.669], [0.027, 5.611, 28.482], [0.005, 7.038, 30.401], [2.006, 8.479, 30.45], [2.033, 9.925, 28.468], [3.968, 0.021, 24.651], [3.994, 1.455, 26.593], [5.986, 2.799, 26.548], [5.959, 4.207, 24.649], [4.026, 0.029, 28.485], [4.019, 1.422, 30.402], [5.982, 2.805, 30.448], [5.99, 4.24, 28.488], [4.001, 5.605, 24.678], [3.994, 7.062, 26.565], [5.958, 8.455, 26.6], [5.988, 9.89, 24.672], [3.969, 5.629, 28.46], [3.99, 7.01, 30.432], [5.982, 8.471, 30.393], [5.957, 9.914, 28.463]]}, "superlattice_after_relaxing": {"cell_A": [[7.99, 0.0, 0.0], [0.0, 11.3, 0.0], [0.0, 0.0, 31.392]], "symbols": ["Si", "Ge", "Ge", "Ge", "Ge", "Ge", "Ge", "Ge", "Ge", "Ge", "Ge", "Ge", "Ge", "Ge", "Ge", "Ge", "Ge", "Ge", "Ge", "Ge", "Ge", "Ge", "Ge", "Ge", "Ge", "Ge", "Ge", "Ge", "Ge", "Ge", "Ge", "Ge", "Si", "Ge", "Ge", "Ge", "Ge", "Ge", "Ge", "Ge", "Ge", "Ge", "Ge", "Ge", "Ge", "Ge", "Ge", "Ge", "Ge", "Ge", "Ge", "Ge", "Ge", "Ge", "Ge", "Ge", "Ge", "Ge", "Ge", "Ge", "Ge", "Ge", "Ge", "Ge", "Ge", "Si", "Si", "Si", "Ge", "Si", "Ge", "Si", "Ge", "Ge", "Si", "Si", "Si", "Ge", "Ge", "Ge", "Ge", "Si", "Si", "Si", "Si", "Si", "Si", "Ge", "Si", "Si", "Si", "Ge", "Si", "Ge", "Ge", "Si", "Ge", "Si", "Si", "Si", "Ge", "Si", "Ge", "Si", "Ge", "Ge", "Si", "Si", "Si", "Ge", "Ge", "Ge", "Ge", "Si", "Si", "Si", "Si", "Si", "Si", "Ge", "Si", "Si", "Si", "Ge", "Si", "Ge", "Ge", "Si"], "positions_A": [[7.986, 11.335, 0.973], [-0.0, 1.388, 2.965], [1.993, 2.818, 2.99], [1.999, 4.221, 0.988], [0.001, 11.297, 4.984], [0.001, 1.391, 7.004], [1.994, 2.821, 6.986], [1.994, 4.235, 4.986], [-0.007, 5.635, 0.995], [-0.002, 7.06, 2.983], [1.992, 8.489, 2.976], [1.969, 9.935, 0.991], [0.001, 5.655, 4.985], [0.0, 7.063, 6.983], [1.994, 8.481, 6.991], [1.997, 9.882, 4.987], [4.0, 11.331, 0.962], [3.996, 1.413, 2.984], [5.998, 2.817, 2.99], [5.992, 4.197, 0.972], [3.995, 11.296, 4.979], [3.995, 1.413, 6.976], [5.997, 2.821, 6.985], [5.997, 4.236, 4.984], [4.002, 5.633, 0.993], [3.998, 7.071, 2.976], [5.999, 8.49, 2.976], [6.022, 9.925, 0.985], [3.995, 5.657, 4.984], [3.996, 7.07, 6.989], [5.998, 8.482, 6.986], [5.994, 9.885, 4.984], [7.991, 11.302, 8.97], [-0.0, 1.383, 10.94], [1.992, 2.813, 10.974], [1.999, 4.236, 8.983], [0.001, 11.306, 12.971], [0.006, 1.424, 14.973], [2.005, 2.857, 14.994], [1.995, 4.234, 12.969], [0.0, 5.649, 8.977], [-0.0, 7.066, 10.968], [1.992, 8.488, 10.975], [1.969, 9.913, 8.98], [0.002, 5.653, 12.96], [0.006, 7.047, 14.966], [2.003, 8.479, 14.998], [1.998, 9.882, 12.986], [3.996, 11.302, 8.974], [3.996, 1.409, 10.973], [5.999, 2.815, 10.975], [5.992, 4.236, 8.982], [3.994, 11.301, 12.975], [3.989, 1.416, 14.971], [5.986, 2.845, 14.997], [5.996, 4.232, 12.974], [3.996, 5.652, 8.984], [3.996, 7.078, 10.974], [5.999, 8.49, 10.969], [6.022, 9.914, 8.975], [3.994, 5.652, 12.969], [3.99, 7.024, 15.002], [5.988, 8.455, 14.973], [5.993, 9.882, 12.981], [0.031, -0.017, 16.961], [0.002, 1.483, 18.843], [2.005, 2.821, 18.86], [2.03, 4.244, 16.965], [7.956, 0.027, 20.764], [7.967, 1.447, 22.717], [2.009, 2.821, 22.695], [2.001, 4.255, 20.745], [7.989, 5.593, 16.939], [0.002, 7.096, 18.883], [2.032, 8.454, 18.839], [2.004, 9.873, 16.956], [0.027, 5.604, 20.764], [0.004, 7.038, 22.68], [2.005, 8.481, 22.725], [2.033, 9.931, 20.746], [3.964, -0.008, 16.966], [3.993, 1.457, 18.88], [5.985, 2.8, 18.826], [5.959, 4.245, 16.956], [4.026, 0.033, 20.772], [4.02, 1.423, 22.689], [5.982, 2.801, 22.731], [5.99, 4.233, 20.771], [3.996, 5.618, 16.966], [3.992, 7.062, 18.859], [5.957, 8.447, 18.891], [5.986, 9.878, 16.964], [3.968, 5.622, 20.744], [3.988, 7.01, 22.709], [5.982, 8.472, 22.673], [5.956, 9.917, 20.744], [0.028, 0.016, 24.66], [0.003, 1.487, 26.568], [2.006, 2.826, 26.573], [2.03, 4.228, 24.665], [7.957, 0.017, 28.476], [7.963, 1.419, 30.443], [2.0, 2.788, 30.384], [2.0, 4.257, 28.46], [7.983, 5.58, 24.652], [0.001, 7.089, 26.596], [2.032, 8.456, 26.54], [2.003, 9.892, 24.665], [0.025, 5.605, 28.487], [-0.001, 7.052, 30.395], [1.997, 8.481, 30.416], [2.033, 9.931, 28.447], [3.967, 0.02, 24.652], [3.993, 1.459, 26.59], [5.985, 2.801, 26.54], [5.958, 4.207, 24.643], [4.027, 0.028, 28.475], [4.025, 1.423, 30.39], [5.992, 2.779, 30.416], [5.991, 4.237, 28.48], [4.0, 5.602, 24.669], [3.993, 7.054, 26.558], [5.956, 8.447, 26.596], [5.987, 9.887, 24.673], [3.969, 5.627, 28.457], [3.994, 7.054, 30.395], [5.992, 8.496, 30.383], [5.958, 9.919, 28.446]]}, "run_times": ["r²SCAN+rVV10 relaxation of a strained layer in VASP, 2 runs (32 atoms): 989 to 2,300 s each on 16 vCPUs (AMD EPYC).", "r²SCAN and HSE06 levels of a strained layer in VASP, 2 runs (32 atoms): 1,545 to 3,986 s each on 16 vCPUs (AMD EPYC).", "r²SCAN levels of a strained layer, without and with spin–orbit coupling, in VASP, 2 runs (32 atoms): 720 to 894 s each on 16 vCPUs (AMD EPYC, Intel Xeon).", "r²SCAN relaxation of the superlattice in VASP (128 atoms): 1,184 s on 60 vCPUs (Intel Xeon)."]}